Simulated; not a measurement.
{"fragment": "CH2CC", "formula": "C3H2", "face": "Al₃Ti(110)", "about": "Part of a network of reactions for the thermal atomic layer deposition of Al3Ti on itself. The slab was cut from the crystal at rev-vdW-DF2's lattice (a = 3.833, c = 8.610 Å), and is 8.1 Å thick, with its lowest 57% of atoms held and Al outermost. In rev-vdW-DF2 it had the lowest surface energy of 23 endings of 9 low-index faces that aren't polar, each in its smallest cell, at chemical potentials midway between those of the film's equilibria with its two neighbouring solids. In rev-vdW-DF2's tests of this slab with Cl, CO and an adatom, a finer k-mesh than the energies' moved an energy of adsorption by up to 0.03 eV (1.9%), a wider cell (where the site was the same) by 0.007 eV (0.5%), and more held layers by 0.07 eV (4.5%), where the percentages are of those energies' mean size.", "method": "Plane-wave PAW DFT. rev-vdW-DF2 made the structures and vibrations, from starts that learned potentials proposed, and r²SCAN+rVV10, optB88-vdW and RPBE are single points on those structures. optB88-vdW is close kin to rev-vdW-DF2, so their agreement shows little, and RPBE has no dispersion, so it binds large fragments too weakly. A star marks what is adsorbed. Each fragment is alone in its cell on a clean face, where a film that grows is crowded and rough. Energies are electronic, with no zero-point energy unless they say so. The slab is Al66Ti18, with its lowest 48 atoms held, in a cell of 1.40 nm² by 25 Å, with a dipole correction. Its k-mesh is 2×2 shifted for structures and 3×3 shifted for energies, which are extrapolated from a Gaussian smearing of 0.2 eV. Each energy had a search for lower electronic states. rev-vdW-DF2's also tested for a magnet, and the other methods have spin only where it found one. Free molecules and solids were relaxed in rev-vdW-DF2 too, in cells and meshes of their own, and each method has one cutoff for them and the slab. Atoms count as bonded within 1.22 times the sum of their covalent radii plus 0.1 Å, and hollows of different stacking aren't told apart. Wavenumbers are with the slab held still, so by the reduced mass the stretch of a bond to one of its atoms is too low, by up to about half where that atom is much the lighter.", "search": "The learned potential PET-MAD relaxed 112 starts, which were made by docking it at random sites. It then tried 64 changes to the lowest. Another learned potential relaxed 144 more starts. DFT relaxed 5 of the proposed structures.", "known_errors": ["Against 9 binding energies of H, O and small molecules on Ru, Rh and Ir, derived from measurements, the mean absolute error was 0.33 eV (29% of the mean size) in rev-vdW-DF2, 0.49 (43%) in r²SCAN+rVV10, 0.33 (29%) in optB88-vdW and 0.29 (25%) in RPBE. In rev-vdW-DF2, all of them were too strong. RPBE's error is mostly that of NH₃ and two alkanes, which it binds too weakly or not at all. In rev-vdW-DF2, 7 differences between them of over 0.2 eV (0.61 on average) were 25% off, and 100% had the right sign. So rev-vdW-DF2 missed our pass mark (0.2 eV and 25%, with differences under 50% off and 85% right in sign). Trends between faces are barely tested. No measured case had a halogen, a precursor or a large ligand, or was on Mo or a compound.", "A random 75 early fragments were searched again, about three times as hard and from another seed. In rev-vdW-DF2 that found a state over 0.1 eV lower (3% of a mean formation energy) in 6 of them, by at most 0.8 eV. The larger ones among them had had about 50 to 65 starts on PET-MAD, where later ones have 112."], "first_starts_that_became_something_else_on_PET-MAD": {"cyclo[CCCH2]*": 1}, "formation_energy_eV": {"reaction": "3 CH4(g) → CH2CC* + 5 H2(g)", "rev-vdW-DF2": 3.93, "r²SCAN+rVV10": 4.43, "optB88-vdW": 3.87, "RPBE": 4.87, "range": "1.00 eV, 23% of their mean size (0.56 eV without RPBE)", "signs": "agree"}, "in_rev-vdW-DF2": {"bonded": "C to 2 Al and 1 Ti (×2); C to 1 Al", "bonds_to_the_slab_Å": {"C1–Al(s)": [1.98, 2.01], "C1–Ti(s)": [2.16], "C2–Ti(s)": [2.24], "C2–Al(s)": [2.34, 2.38], "C3–Al(s)": [2.19]}, "own_bonds_Å": {"C1–C2": 1.39, "C2–C3": 1.42, "C3–H4": 1.1, "C3–H5": 1.1}, "bader_charge_e": -2.65, "bader_charges_e": {"C1": -1.57, "C2": -0.71, "C3": -0.42, "H4": 0.02, "H5": 0.04}, "work_function_eV": {"clean": 4.3, "with_it": 4.19}, "d_band_centre_of_the_bonded_atoms_when_clean_eV": 1.23, "largest_move_of_a_slab_atom_Å": 0.18, "wavenumbers_cm-1": "152 218 273 295 319 442 532 606 804 979 1033 1357 1423 2956 3037", "poses_and_their_eV_above_it_on_the_structures_mesh": [["C to 2 Al and 1 Ti (×2); C to 1 Al", 0.0], ["C to 2 Al and 1 Ti (×2)", 0.03]], "structure_Å": "C1 0.00 0.00 0.69; C2 -0.07 -1.37 0.94; C3 0.52 -2.20 1.93; H4 0.10 -3.19 2.14; H5 1.01 -1.74 2.80; Ti(s) -0.08 -0.93 -1.25; Al(s) 1.41 1.28 0.15; Al(s) -1.46 1.25 0.10; Al(s) -1.45 -2.97 -0.06; Al(s) 1.45 -3.01 0.12"}, "run_times": ["a search for a fragment's poses with the learned potential PET-MAD (89 atoms): 584 s on 16 vCPUs (Intel Xeon).", "relaxations with a learned potential, and not DFT (89 atoms): 20 s on one shared H100.", "rev-vdW-DF2 relaxation of a slab, 6 runs (84 to 89 atoms): 22 to 331 s each on 16 vCPUs (AMD EPYC, Intel Xeon).", "rev-vdW-DF2 single point on a slab, with a search for lower electronic states, 4 runs (84 to 89 atoms): 16 to 471 s each on 16 vCPUs (AMD EPYC, Intel Xeon).", "r²SCAN+rVV10 single point on a slab, with a search for lower electronic states, 2 runs (84 to 89 atoms): 87 to 212 s each on 16 vCPUs (AMD EPYC, Intel Xeon).", "optB88-vdW single point on a slab, with a search for lower electronic states, 2 runs (84 to 89 atoms): 23 to 61 s each on 16 vCPUs (AMD EPYC, Intel Xeon).", "RPBE single point on a slab, with a search for lower electronic states, 2 runs (84 to 89 atoms): 21 to 32 s each on 16 vCPUs (AMD EPYC).", "rev-vdW-DF2 force constants of an adsorbate by finite differences in the DFT code (89 atoms): 355 s on 16 vCPUs (AMD EPYC)."]}